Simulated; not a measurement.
{"formula": "Co6AlGe", "space_group": "P4/mmm", "property": "magnetic moments under pressure", "method": {"name": "r²SCAN, from cells of slightly less and more volume with the shape and atoms relaxed, at 0 K", "program": "dft", "known_error": "In our tests of r²SCAN on three strongly magnetic metals, the net moment's fall with pressure was within 12% of the measured one in two of them, but three times too small in YFe₂, and in 29 crystals whose d ln m/d ln V was 1 or more, another meta-GGA found no magnetic order in half, and typically differed by a factor of two in the rest."}, "notes": ["The remaining notes are on the crystal's structure and ground state.", "r²SCAN puts the magnetic metals Cr, Fe and Co too low in energy beside many of their compounds, so one that has been made can seem unstable, most of all where that element is among its competing phases.", "r²SCAN can give a metal moments that are too large, or that the real one lacks, and can choose the wrong order."], "structure": {"cell": {"a": 3.583, "c": 7.208}, "sites": [["Co", "1a", 0, 0, 0], ["Co", "1b", 0, 0, 0.5], ["Co", "4i", 0, 0.5, 0.2513], ["Al", "1c", 0.5, 0.5, 0], ["Ge", "1d", 0.5, 0.5, 0.5]], "relaxed_in": "r²SCAN", "starting_structure": "a guess, made by putting other elements into another crystal's structure, and relaxing or resizing it with learned potentials"}, "values": {"log_moment_slope_with_log_volume": 0.9, "hydrostatic_bulk_modulus_GPa": 164}, "ground_state": {"method": "r²SCAN", "program": "dft", "energy_above_hull_meV_per_atom": 111, "magnetic_order": "ferromagnetic"}, "notes_on_the_results": {"notes": ["With 2% less and more volume (steps of 0.02 in ln V), and the shape and atoms relaxed, in the same magnetic order, the pressure changes by +3.46 and −3.10 GPa, which is a bulk modulus of 164 GPa. Each 1% of volume changes a by 0.35% and c by 0.31%.", "The integral of the spin density's size, which is 1.31 μB per atom, changes by −1.77% when squeezed and by +1.81% when stretched, so d ln m/d ln V is 0.90. The net moment changes by −0.177 and +0.189 μB per formula unit."]}, "run_times": {"this_property": ["r²SCAN relaxation in a fixed cell, 7 runs (8 atoms, 968 k-points, spin-polarised): from 13 s (1 step) to 32 s (3 steps) on 16 vCPUs (Intel Xeon), summing to 2.7 min."]}}